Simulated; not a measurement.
{"formula": "CeHCl2", "space_group": "P6_3/mmc", "property": "band gap and magnetic moments under pressure", "method": {"name": "r²SCAN+rVV10, from cells of slightly less and more volume with the shape and atoms relaxed, at 0 K", "program": "dft", "known_error": "In our tests of r²SCAN on nine mostly stiff crystals without moments, the gap's dE/d ln V was on average 1.0 eV from the measured one and its dE/dP 7 meV per GPa, though a soft crystal's error per GPa can be many times that, and those tests say nothing of a magnet's slopes."}, "notes": ["The remaining notes are on the crystal's structure and ground state.", "r²SCAN leaves the 4f electron of trivalent Ce at the Fermi level, which can make an insulator a metal. A partly filled 4f shell has several states in r²SCAN, and a calculation can end in one that is up to 0.1 eV per atom above the lowest.", "r²SCAN+rVV10 can choose the wrong magnetic order, or give one to a crystal that really has none."], "caution": "Some of these results are doubtful; see the notes after them.", "structure": {"cell": {"a": 3.968, "c": 12.852}, "sites": [["Ce", "2b", 0, 0, 0.25], ["H", "2c", "1/3", "2/3", 0.25], ["Cl", "4f", "1/3", "2/3", 0.6121]], "relaxed_in": "r²SCAN+rVV10", "starting_structure": "a calculated one from the Open Quantum Materials Database"}, "values": {"gap_slope_with_pressure_meV_per_GPa": null, "gap_slope_with_log_volume_eV": null, "least_direct_gap_slope_with_log_volume_eV": null, "log_moment_slope_with_log_volume": null, "hydrostatic_bulk_modulus_GPa": null}, "ground_state": {"method": "r²SCAN+rVV10", "program": "dft", "energy_above_hull_meV_per_atom": 0, "band_gap_eV": 0.83, "magnetic_order": "antiferromagnetic", "kind_of_order_is_decided_in_this_method": false}, "notes_on_the_results": {"notes": ["Under pressure the energy jumps in a strained cell, as it does where the electrons end in another state, so no slope is given.", "Its elastic constants didn't settle whether the structure is mechanically stable, and these results are for it with its symmetry kept.", "The remaining notes are on the crystal's structure and ground state.", "The magnetic order is undecided, since the states that were compared may fill their orbitals differently.", "In its magnetic order, a distortion strains the crystal by up to 0.4% and shifts atoms by up to 0.01 Å, which is averaged out in the structure that is given.", "Beside the open 4f shell of trivalent Ce, the gap in r²SCAN+rVV10 usually opens at the 4f levels, and one of this size was typically a third of HSE06's in our tests."]}, "run_times": {"this_property": ["r²SCAN+rVV10 relaxation in a fixed cell, 2 runs (16 atoms, 112 k-points, spin-polarised, 4 steps): 2.1 to 5.7 min each on 16 vCPUs (Intel Xeon)."]}}